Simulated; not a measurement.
{"material": "amorphous La₅₆Al₄₄ oxide", "nominal_atomic_percent": {"Al": 17.6, "La": 22.4, "O": 60.0}, "how_its_cells_were_made": "The learned potential PET-MAD-S 1.6 cooled 6 melts of about 100 atoms (starting temperature 3500 to 4000 K) at 77 to 88 K/ps, with its pressure corrected to DFT's, to 45% of their starting temperature, and then to 300 K in a few ps. VASP, in r²SCAN+rVV10 without spin, then relaxed each glass's atoms and volume at 0 K. Springs kept the hot anions from pairing. So fast a quench leaves more disorder than a real glass has, and the composition may really crystallise or unmix.", "cell": "Number 3 of 6. One cell's values scatter about the glass's.", "atoms_in_the_cell": {"Al": 18, "La": 22, "O": 60}, "structure": {"method": "A learned potential's quench, last relaxed in r²SCAN+rVV10 by our DFT code.", "cubic_cell_side_angstrom": 11.449, "positions_angstrom": {"Al": [[0.32, 1.32, 10.13], [1.91, 7.57, 0.34], [9.21, 7.37, 5.47], [6.96, 5.67, 3.97], [2.12, 4.6, 7.92], [4.08, 10.54, 6.65], [0.05, 3.46, 6.09], [11.37, 8.83, 2.07], [2.59, 8.31, 3.31], [8.66, 1.45, 10.86], [8.65, 7.55, 2.46], [2.53, 3.19, 10.44], [11.24, 7.63, 9.9], [4.36, 10.88, 3.94], [10.22, 10.19, 11.36], [0.29, 0.55, 7.26], [10.14, 5.8, 7.32], [6.92, 5.56, 7.13]], "La": [[7.87, 11.14, 2.03], [7.28, 4.42, 0.98], [2.43, 10.16, 9.55], [10.87, 10.95, 4.49], [8.65, 2.38, 7.9], [0.53, 5.65, 3.43], [1.55, 11.39, 1.45], [4.26, 6.31, 9.58], [9.88, 9.66, 8.0], [4.77, 1.2, 0.8], [1.46, 8.12, 6.62], [6.42, 10.59, 9.7], [2.39, 2.08, 4.45], [5.12, 2.4, 8.0], [5.67, 8.26, 1.26], [3.79, 5.28, 5.5], [11.02, 4.46, 10.86], [6.3, 2.45, 4.32], [9.96, 2.68, 2.89], [7.91, 6.88, 10.08], [3.93, 4.97, 1.71], [7.3, 10.67, 5.69]], "O": [[7.0, 3.92, 7.68], [7.67, 9.89, 7.95], [5.97, 0.24, 3.57], [8.39, 2.05, 1.05], [4.41, 2.96, 5.45], [5.38, 3.14, 2.0], [8.33, 6.81, 4.07], [10.33, 6.5, 8.89], [0.61, 8.75, 8.86], [9.99, 0.44, 7.58], [6.23, 6.51, 8.39], [5.66, 6.14, 2.9], [2.49, 7.21, 4.67], [0.11, 11.17, 10.82], [10.95, 3.93, 4.53], [6.33, 8.47, 10.55], [6.07, 10.76, 0.66], [6.19, 5.48, 5.53], [10.16, 2.09, 10.1], [10.38, 4.08, 7.29], [8.51, 6.37, 6.82], [7.98, 6.74, 1.09], [3.88, 4.39, 7.92], [4.07, 2.38, 10.21], [2.56, 4.38, 3.58], [7.0, 1.41, 6.41], [2.84, 4.76, 11.18], [8.77, 11.13, 11.02], [7.62, 8.96, 2.56], [0.38, 1.16, 3.15], [8.74, 4.7, 10.62], [3.2, 11.18, 11.4], [7.31, 1.58, 9.72], [9.32, 9.11, 5.61], [5.59, 5.78, 11.44], [7.76, 4.16, 3.42], [10.42, 7.5, 2.58], [2.16, 6.34, 7.86], [0.43, 10.39, 6.54], [3.2, 9.28, 7.48], [1.35, 3.69, 9.18], [10.29, 10.19, 1.73], [5.21, 9.94, 5.43], [10.97, 4.39, 1.73], [3.26, 0.03, 5.35], [9.9, 8.67, 10.49], [1.32, 2.17, 11.32], [8.91, 0.64, 4.03], [1.04, 9.3, 3.37], [0.93, 9.01, 0.66], [3.9, 9.4, 2.98], [0.63, 6.63, 11.03], [3.4, 0.72, 2.77], [10.83, 6.71, 5.91], [0.34, 1.72, 5.98], [3.26, 8.06, 10.82], [1.2, 0.8, 8.69], [4.71, 11.42, 8.07], [2.37, 7.09, 1.99], [1.66, 4.1, 6.29]]}}, "density": {"method": "The volume that VASP's r²SCAN+rVV10 gave after the learned potential's quench.", "known_error": "It was 4% from the measured density (root mean square) in 45 oxide glasses and dense films.", "g_per_cm3": 4.98}, "thermal_conductivity": {"method": "Calculated by the harmonic theory of Allen and Feldman, in r²SCAN+rVV10 without spin, by our plane-wave PAW DFT code. That relaxed the cell's atoms again at its volume, to 0.003 eV/Å, and found its force constants by perturbation theory, at 500 eV and Γ. They were interpolated to 4×4×4 wavevectors, with the long-ranged forces of the Born charges. A mode's diffusivity sums its couplings to the others by the heat flux, and we gave that sum's delta function a Gaussian's standard deviation of 1 meV, which is four spacings of the lower half of the modes. The modes have Bose–Einstein statistics, and the structure is frozen at every temperature. Anharmonicity, the long free paths of sound waves, any electrons' heat and a film's interfaces are left out.", "known_error": "It usually reads low, and it failed its check on films. For about 55 bulk oxide glasses at room temperature, it gave a median 0.8 of the measured value, and 0.65 to 1.1 for eight in ten. About a quarter of those were measured as diffusivities, which we multiplied by our own heat capacities. For 19 oxide and nitride films the median was 0.8 too, but that range was 0.5 to 1.6, and it predicted the changes between one laboratory's films no better than assuming none. In–Zn and In–Ga–Zn oxides read 0.45 to 0.75, and no oxide of Hf or Zr could be checked. Other temperatures are nearly unchecked, and the cold values can be much lower still, as Si₃N₄'s was at 100 K.", "at_300_k_w_per_m_k": 0.71, "along_x_y_and_z_at_300_k_w_per_m_k": [0.684, 0.718, 0.727], "by_temperature_w_per_m_k": {"100 K": 0.374, "150 K": 0.508, "200 K": 0.601, "250 K": 0.665, "300 K": 0.71, "400 K": 0.766, "500 K": 0.797, "600 K": 0.816}}, "dielectric_response": {"method": "Perturbation theory in r²SCAN+rVV10 by our DFT code, on a shifted 2×2×2 mesh, with the ions' part from the harmonic modes at Γ. One soft mode can dominate that part in a cell.", "known_error": "These weren't themselves checked against measurements. In 356 oxide cells both constants were a median 2% above those of a method in VASP, whose static constant erred by about 25% against measured oxides. That one was 1.6 to 1.8 times too high for five of nine films with much La or Zr, and only 0.4 to 0.6 of the four highest measured constants, those of Nb₂O₅, SrTa₂O₆, LaLuO₃ and a bismuth borate.", "electronic_dielectric_constant": 3.55, "static_dielectric_constant": 17.4, "mean_born_charges_e": {"Al": 2.66, "La": 3.95, "O": -2.24}}, "run_times": ["r²SCAN+rVV10 relaxation, perturbation theory with a field and Allen–Feldman sums in our DFT code (100 atoms): 608 s on 16 vCPUs (AMD EPYC)."]}